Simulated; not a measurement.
{"formula": "CaY2O4", "space_group": "Cmcm", "property": "doping limits", "method": {"name": "r²SCAN supercells of the charged native defects, at one k-point, corrected for their size, and set against HSE06's band edges", "program": "VASP 6.6.1, with our DFT code for the band edges and the permittivity, and pydefect 0.10.1 for the correction", "known_error": "Where two crystals' limits differed by 0.75 eV or more, the one with the lower value had reached the higher measured carrier density in 26 of 26 p-type pairs, mostly against three oxides, and 36 of 47 n-type ones, and in wide gaps the limits can be too hopeful by 0.7 eV or more."}, "notes": ["The limits are from vacancies of Ca, Y and O; interstitial Ca, Y and O; the antisites O on Ca, O on Y, Ca on O, Y on O, Y on Ca and Ca on Y. Net charges are in brackets, with any spin. With its electrons paired, each is taken at its usual charges, or, if it has none, at growing charges of both signs, up to one that is too great for it, and beyond 4 only as far as its ions' full charges lead. Unpaired electrons are tried where one of those states has a level for them. A listed state needn't be the defect's stable one anywhere in the gap, and at a high charge may include carriers that the host traps beside it. The supercell has 70 atoms, and its images lie 9.9 Å apart. There, at one mean-value k-point, away from Γ, VASP relaxed 90 defect structures with PBEsol, and then, with r²SCAN, each defect's best at each charge that it held. A relaxation stops, often at its first step in the second functional, once it is predicted to gain under 4 meV more in the first or 8 meV in the second, and that gain is counted. One that runs out of steps may have up to 50 meV left. The size correction (after Kumagai and Oba) uses a static permittivity of 17 to 45 by axis.", "A limit is the Fermi level at which the first of these native defects costs nothing, and says nothing of whether a dopant dissolves or is shallow.", "The remaining notes are on the crystal's structure and ground state.", "The gap in r²SCAN is typically 20 to 30% too narrow, by our tests."], "caution": "Some of these results are doubtful; see the notes after them.", "structure": {"cell": {"a": 3.299, "b": 10.991, "c": 10.884}, "sites": [["Ca", "4c", 0, 0.1122, 0.25], ["Y", "8f", 0, 0.3677, 0.0745], ["O", "4a", 0, 0, 0], ["O", "4c", 0, 0.4673, 0.25], ["O", "8f", 0, 0.2673, 0.6133]], "relaxed_in": "r²SCAN", "starting_structure": "a calculated one from the Materials Project"}, "values": {"host_band_gap_eV": 4.72, "p_type_limit_above_valence_band_eV": 1.87, "n_type_limit_below_conduction_band_eV": -0.18, "growth_for_these_limits": "the best for each doping"}, "ground_state": {"method": "r²SCAN", "program": "our DFT code", "energy_above_hull_meV_per_atom": 74, "magnetic_order": "none"}, "notes_on_the_results": {"notes": ["Aligned by the mean electrostatic potential, HSE06's valence-band top lies 0.74 eV below r²SCAN's, and its conduction-band bottom 0.28 eV above r²SCAN's, whose gap is 3.70 eV with the supercell's settings. The chemical potentials are bounded by the crystal's competing phases, calculated in our DFT code with r²SCAN at 0 K, and by O₂ at 1000 K and 1 bar, with free energies from CODATA and the NIST-JANAF tables. Any lower form of its own formula is ignored. These energies put the crystal 74 meV per atom above its competing phases of other formulas, so it is taken as level with them, which narrows the chemical potentials' range or fixes them. No growth is in equilibrium with so unstable a crystal. Its own atoms' chemical potentials are on average 0.07 eV higher than those that are used, and one element's may be many times that, which could shift a limit either way.", "p-type limit: 1.87 eV, counted from the valence-band top into the gap. With the Fermi level there, Y on Ca (+) costs nothing. This is with chemical potentials, counted from the elements at 0 K, of −5.34 eV for Ca, −8.03 eV for Y and −1.10 eV for O, in equilibrium with O₂ gas at 1000 K and 1 bar, solid CaO from the Materials Project and solid Y₂O₃ from the Materials Project.", "In that growth, with the Fermi level at the valence-band top, the formation energies, in the order in which the donors would pin it, are −1.87 eV for Y on Ca (+), −1.27 eV for the O vacancy (2+), 0.04 eV for Y on O (5+), 0.62 eV for Ca on O (4+), 1.24 eV for interstitial Y (3+), 2.82 eV for Y on O (4+, spin 1/2), 1.47 eV for interstitial Ca (2+), 3.23 eV for Ca on O (3+, spin 1/2), 1.73 eV for the O vacancy (+, spin 1/2), 6.71 eV for Y on O (3+), 7.14 eV for Ca on O (2+), 3.72 eV for O on Ca (+, spin 1/2), 4.72 eV for O on Y (+, spin 1), 10.52 eV for Y on O (2+, spin 1/2) and 15.02 eV for Y on O (+). For a lower form of Ca on O (4+) and a lower form of Y on O (5+) there is only a rough estimate from PBEsol, by which each would pin the Fermi level later. Y on Ca (+) has 6 O at 2.24 to 2.48 Å, where Ca had 6 O at 2.29 to 2.59 Å.", "n-type limit: −0.18 eV, counted from the conduction-band bottom into the gap, and so inside the band. Only with the Fermi level there would Ca on Y (−) cost nothing. In a gap this wide, the error in that edge leaves it open whether n-type doping is hindered. This is with chemical potentials, counted from the elements at 0 K, of 0.00 eV for Ca, −0.02 eV for Y and −6.44 eV for O, in equilibrium with elemental Ca, solid CaO from the Materials Project and solid Y₂O₃ from the Materials Project.", "In that growth, with the Fermi level at the conduction-band bottom, the formation energies, in the order in which the acceptors would pin it, are 0.18 eV for Ca on Y (−), 2.42 eV for the Y vacancy (3−), 1.98 eV for the Ca vacancy (2−), 5.74 eV for O on Y (5−), 6.01 eV for O on Ca (4−), 3.40 eV for interstitial O (2−), 7.66 eV for O on Y (4−, spin 1/2), 8.10 eV for O on Ca (3−, spin 1/2), 5.64 eV for the Y vacancy (2−, spin 1/2), 9.08 eV for O on Y (3−), 8.77 eV for O on Ca (2−), 5.56 eV for interstitial O (−, spin 1/2), 5.69 eV for the Ca vacancy (−, spin 1/2), 11.69 eV for O on Y (2−, spin 1/2), 6.83 eV for Y on O (−), 12.14 eV for O on Ca (−, spin 1/2) and 15.18 eV for O on Y (−, spin 1). Ca on Y (−) has 6 O at 2.26 to 2.42 Å, where Y had 6 O at 2.20 to 2.34 Å.", "HSE06 often falls short in a gap this wide. DD-RSH-CAM, a hybrid whose exact exchange follows the crystal's screening in r²SCAN, puts the band edges 6.2 eV apart, by our DFT code and without spin–orbit coupling. In oxides that is often 0.5 eV or more too wide. With its edges in place of HSE06's, the same defects would give a p-type limit of 2.83 eV and an n-type limit of 0.32 eV. In our tests on four oxides and nitrides, published n-type limits lay within about 0.2 eV of DD-RSH-CAM's, and three p-type ones between the two hybrids'.", "O on Ca (2+), O on Y (3+) and O on Y (2+) are left out, since each doesn't hold that charge here, and takes electrons from the valence band or from distant atoms. Ca on O (2−), Ca on O (−), Y on O (3−) and Y on O (2−) are left out, since each doesn't hold that charge here, and gives electrons to the conduction band or to distant atoms. Whether a defect holds a charge was tested only in PBEsol or r²SCAN, so a state that is left out might be held with the Fermi level between r²SCAN's band edge and HSE06's. The n-type limit lies beyond r²SCAN's own band edge, so such a state could pin the Fermi level sooner. A hole or an electron in a wide orbital that is made of a band's own states is taken to move with that band's edge from r²SCAN to HSE06. The formation energies above include that change, which is 0.56 eV for Y on O (−).", "The remaining notes are on the crystal's structure and ground state.", "Another structure of this formula, one from the Materials Project in space group Fd-3m, lies 17 meV per atom below the crystal."]}, "run_times": {"this_property": ["Our DFT code, r²SCAN single point (14 atoms, 81 k-points): 7 s on 4 vCPUs (AMD EPYC).", "Our DFT code, HSE06 single point (14 atoms, 24 k-points): 10 s on 16 vCPUs (AMD EPYC).", "Our DFT code, r²SCAN single point with band energies (14 atoms, 96 k-points, bands at 4 k-points): 7 s on 4 vCPUs (AMD EPYC).", "Our DFT code, r²SCAN DFPT Γ-point phonons, permittivity and Born charges with their ground state (14 atoms, 81 k-points, further k-points of its own for the field's response): 35 s on 16 vCPUs (AMD EPYC).", "pydefect, finite-size charge corrections, 125 runs: 2 to 4 s each on 4 vCPUs, summing to 5.0 min.", "Our DFT code, r²SCAN DFPT permittivity and Born charges with their ground state (14 atoms, 81 k-points, further k-points of its own for the field's response): 12 s on 16 vCPUs (AMD EPYC).", "Our DFT code, RPA@r²SCAN dielectric matrix at one q-point with its ground state (14 atoms, 5 k-points, 823 empty bands, 150 eV screening cutoff): 19 s on 16 vCPUs (Intel Xeon).", "Our DFT code, DD-RSH-CAM single point (14 atoms, 24 k-points): 35 s on 16 vCPUs (Intel Xeon).", "Its runs, timed or not, include those on the perfect crystal, and any on an element, but not those behind its hull of competing phases."]}}